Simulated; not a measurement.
{"formula": "LaRuAl4", "space_group": "Pmma", "property": "orbital make-up of the electronic states", "method": {"name": "r²SCAN, with Löwdin's projections of the states", "program": "our DFT code", "known_error": "In our tests on 61 crystals, our DFT code and VASP agreed within 0.05 eV on a centre and 1 point on a share nine times in ten, but another choice of orbitals often changes a share by 10 to 60% of itself, and typically moves a centre by 0.1 eV, or by 0.3 for an early metal's d and 0.7 for a metal's p."}, "notes": ["Our DFT code projects the states on free atoms' orbitals, made orthogonal by Löwdin's method, and our own script averages over energy, so counts and shares are approximate.", "A shell's centre is the mean energy of the middle 80% of its filled states, over all its element's atoms, and its marks are the means around their 10% and 90% points. Its count includes its share of the bonds, so a formally empty shell has one too.", "Energies are from the Fermi level, and states are counted down to −12 eV, or −17 for La 5d and Al 3p. A shell may have gaps between its marks, so its centre is a mean and needn't be a level. Weight in a distant band can pull a mark far out, and the centre too.", "Densities of states are of both spins, and are converged to about 5%, except beside narrow peaks and in dips. Those at the Fermi level are averaged over about 0.1 eV, so beside a steep edge they take in its tail.", "The rest of the states lies in shells that aren't named, such as most elements' outer s, or in no orbital, as between the atoms. Most metals' empty p shells aren't projected on, so their neighbours' counts and shares take in part of that weight.", "The d shell of La is wide enough to take in part of the neighbours' states, so its weight in the filled states and at the Fermi level can be too high.", "The f shell of La is empty in the free atom, so its count is mixed in from other states, and its weight in the filled states and at the Fermi level depends much on the projection."], "structure": {"cell": {"a": 7.804, "b": 4.173, "c": 7.093}, "sites": [["La", "2e", 0.25, 0, 0.3786], ["Ru", "2e", 0.25, 0, 0.8095], ["Al", "2a", 0, 0, 0], ["Al", "2f", 0.25, 0.5, 0.0397], ["Al", "4j", 0.0688, 0.5, 0.7057]], "relaxed_in": "r²SCAN", "starting_structure": "a calculated one from the Alexandria database"}, "values": {"filled_shells": {"La 5d": {"electrons_per_atom": 2.3, "centre_eV": -2.2, "lower_mark_eV": -5.4, "upper_mark_eV": -0.4}, "La 4f": {"electrons_per_atom": 0.2, "centre_eV": -1.24, "lower_mark_eV": -3.7, "upper_mark_eV": -0.2}, "Ru 4d": {"electrons_per_atom": 7.7, "centre_eV": -2.46, "lower_mark_eV": -4.5, "upper_mark_eV": -0.8}, "Al 3p": {"electrons_per_atom": 2.1, "centre_eV": -3.13, "lower_mark_eV": -7.5, "upper_mark_eV": -0.6}}, "states_at_the_fermi_level_per_eV_per_atom": 0.4, "mean_states_per_eV_per_atom_in_ranges_from_the_fermi_level": {"−1.5 to 0 eV": 0.61, "−0.3 to 0 eV": 0.5, "0 to 0.3 eV": 0.29, "0 to 1.5 eV": 0.36}, "shares_at_the_fermi_level_percent": {"Al 3p": 46, "Ru 4d": 23, "La 5d": 19, "La 4f": 3, "the rest": 9}, "states_at_the_fermi_level_per_eV_per_atom_of_its_element": {"La 5d": 0.44, "La 4f": 0.079, "Ru 4d": 0.55, "Al 3p": 0.27}}, "ground_state": {"method": "r²SCAN", "program": "our DFT code", "energy_above_hull_meV_per_atom": 37, "magnetic_order": "none"}, "notes_on_the_results": {"notes": ["Within 1.5 eV of the Fermi level the density of states, per eV and atom and averaged over about 0.1 eV, is highest (0.76) at −0.80 eV. Within 1.5 eV of the Fermi level it is lowest (0.16) at +0.65 eV."]}, "run_times": {"this_property": ["Our DFT code, r²SCAN single point with density of states (12 atoms, 225 k-points, 1,440-point k-mesh for the density of states): 24 s on 16 vCPUs (AMD EPYC)."]}}